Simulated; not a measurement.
{"formula": "K2CrO4", "space_group": "Pnma", "property": "a first look at the phonon spectrum and its stability", "method": {"name": "harmonic phonons in a learned potential, starting from the crystal as relaxed in r²SCAN", "program": "the learned potential PET-OMat", "settings": {"potential": "PET-OMat"}, "run_in": "PET-OMat", "by_quantity": ["highest phonon at Γ without LO–TO splitting: PET-OMat, harmonic, on a structure that the potential relaxed and DFT didn't"], "in_general": "The potential, and not DFT, relaxes the crystal. Force constants come from moving each atom in a supercell. A potential has no electric fields or spins, so the LO–TO splitting is missing. In PET-MAD, 14 of 217 non-magnetic crystals known at room temperature have imaginary modes, and nine in ten of the stable ones' entropies lie within 8% of measured ones (CRC Handbook; Robie and Hemingway, 1995). The potential gives the forces, and no DFT is run. Our own scripts relax the crystal, and find the force constants and frequencies at the calculated wavevectors. phonopy interpolates, and the scripts sum over its modes.", "caveats": ["Dispersion: every mode's frequency in cm⁻¹ along three lines from Γ, in the reciprocal axes of the conventional cell, up to the wave that doubles the primitive cell. A point with * is interpolated. A mode with * that lies below the lowest calculated one may be the interpolation's own error."]}, "notes": ["Dispersion: every mode's frequency in cm⁻¹ along three lines from Γ, in the reciprocal axes of the conventional cell, up to the wave that doubles the primitive cell. A point with * is interpolated. A mode with * that lies below the lowest calculated one may be the interpolation's own error."], "caution": "Some of these results are doubtful; see the notes after them.", "structure": {"cell": {"a": 7.632, "b": 5.857, "c": 10.349}, "sites": [["K", "4c", 0.0125, 0.25, 0.1978], ["K", "4c", 0.3363, 0.25, 0.9157], ["Cr", "4c", 0.2713, 0.25, 0.5782], ["O", "4c", 0.1996, 0.25, 0.4282], ["O", "4c", 0.4856, 0.25, 0.581], ["O", "8d", 0.1962, 0.0214, 0.6513]], "relaxed_in": "r²SCAN", "starting_structure": "a measured one from the Crystallography Open Database"}, "values": {"has_no_imaginary_phonon_by_a_learned_potential": false, "lowest_optical_phonon_at_Γ_(negative_if_imaginary)_by_a_learned_potential_in_cm⁻¹": -25, "highest_phonon_at_Γ_without_the_LO_shift_by_a_learned_potential_in_cm⁻¹": 930, "lowest_phonon_among_the_waves_that_double_the_cell_(negative_if_imaginary)_by_a_learned_potential_in_cm⁻¹": -25, "most_imaginary_phonon_(negative_or_0_if_there_is_none)_by_a_learned_potential_in_cm⁻¹": -25, "top_of_the_phonon_spectrum_by_a_learned_potential_in_cm⁻¹": 940, "mean_phonon_frequency_by_a_learned_potential_in_cm⁻¹": null, "ratio_of_the_lowest_phonon_gap's_upper_edge_to_its_lower_(1_if_there_is_no_gap)_by_a_learned_potential": null, "zero-point_energy_by_a_learned_potential_in_meV_per_atom": null, "vibrational_entropy_at_298_K_by_a_learned_potential_in_J/(K·mol_of_atoms)": null, "harmonic_heat_capacity_at_298_K_by_a_learned_potential_in_J/(K·mol_of_atoms)": null}, "notes_on_the_results": {"notes": ["Harmonic phonons in the learned potential PET-OMat, which learned PBE, from moving each atom in a supercell at least 12 Å across. The potential itself relaxed the crystal, to 17.67 Å³ per atom, and every value here is for that structure, which DFT didn't relax. The potential has no electric fields, so a polar insulator's LO–TO splitting is missing, and the top of its spectrum may be too low. PET-OMat learned the oxides and fluorides of Cr with a Hubbard U.", "Stability: there are imaginary modes at 4 of the 8 wavevectors that were calculated. The lowest mode is 25i cm⁻¹ at Γ. It has 58% of its kinetic energy on O, 30% on K and 12% on Cr, and moves the atoms mostly along b. O moves furthest. So in this potential the crystal would distort at 0 K. A potential can invent such a mode, and only DFT can settle it.", "At Γ the optical modes are at 25i, 7i, 20, 31, 42, 43, 48, 53, 56, 58, 67, 71, 77, 79, 82, 84, 84, 84, 89, 91, 93, 95, 97, 99, 101, 101, 102, 105, 106, 106, 111, 117, 118, 120, 123, 126, 126, 130, 131, 140, 144, 147, 147, 156, 158, 332, 334, 336, 337, 338, 341, 342, 346, 371, 373, 375, 375 (×2), 377, 378, 383, 386, 387, 389, 391, 850, 852, 853, 855, 869, 880, 880, 881, 881, 883, 886, 898, 910, 914, 923 and 930 cm⁻¹. The whole spectrum's top is 940 cm⁻¹.", "On the zone's boundary, where a wave doubles the cell, the lowest mode at each point is 25i cm⁻¹ at q = (0, 0, 1/2), 22i cm⁻¹ at q = (1/2, 0, 0), 17i cm⁻¹ at q = (0, 1/2, 1/2), 16 cm⁻¹ at q = (0, 1/2, 0), 26 cm⁻¹ at q = (1/2, 0, 1/2), 35 cm⁻¹ at q = (1/2, 1/2, 1/2) and 50 cm⁻¹ at q = (1/2, 1/2, 0). Here q is in the reciprocal axes of the conventional cell.", "The following don't count as values, since they need every mode to be real. With every imaginary mode, which is 0.7% of all, taken as a real one of the same size, the sums over the zone give a mean frequency of 309 cm⁻¹, a zero-point energy of 57.4 meV per atom, and at 298 K an entropy of 30.9 and a heat capacity of 19.8 J/(K·mol of atoms). The lowest gap in the spectrum runs from 173 to 332 cm⁻¹.", "Along (ζ, 0, 0), ζ = 0: 25i, 7i, 0 (×3), 20, 31, 42, 43, 48, 53, 56, 58, 67, 71, 77, 79, 82, 84, 84, 84, 89, 91, 93, 95, 97, 99, 101, 101, 102, 105, 106, 106, 111, 117, 118, 120, 123, 126, 126, 130, 131, 140, 144, 147, 147, 156, 158, 332, 334, 336, 337, 338, 341, 342, 346, 371, 373, 375, 375 (×2), 377, 378, 383, 386, 387, 389, 391, 850, 852, 853, 855, 869, 880 (×2), 881, 881, 883, 886, 898, 910, 914, 923, 930; ζ = 1/4*: 28i, 13, 23, 27, 32, 32, 42, 44, 45, 50, 53, 57, 64, 68, 69, 70, 77, 79, 85, 85, 86, 92 (×2), 94, 94, 96, 99, 100, 102, 103, 103, 105, 111, 111, 119, 119, 120, 121, 124, 126, 131, 136, 136, 145, 147, 154, 159, 168, 332, 335, 336, 337, 339, 340, 341, 347, 370, 372, 373, 373, 378, 379, 380, 382, 383, 386, 388, 389, 850, 851, 854, 856, 870, 878, 880, 881, 881, 883, 890, 906, 916, 917, 929, 936; ζ = 1/2: 22i (×2), 41 (×2), 41 (×2), 47 (×2), 53 (×2), 60 (×2), 65 (×2), 69 (×2), 78 (×2), 81 (×2), 89 (×2), 95 (×2), 97 (×2), 97 (×2), 102 (×2), 103 (×2), 114 (×2), 115 (×2), 122 (×2), 127 (×2), 129 (×2), 146 (×2), 147 (×2), 172 (×2), 334 (×2), 337 (×2), 338 (×2), 345 (×2), 370 (×2), 372 (×2), 380 (×2), 382 (×2), 382 (×2), 386 (×2), 853 (×2), 854 (×2), 873 (×2), 881 (×2), 882 (×2), 899 (×2), 924 (×2), 938 (×2).", "Along (0, ζ, 0), ζ = 0: as above; ζ = 1/4*: 23i, 13, 26, 31, 41, 46, 48, 49, 53, 55, 63, 65, 72, 73, 79, 79, 80, 81, 83, 84, 87, 90, 93, 95, 95, 96, 96, 96, 99, 100, 103, 105, 111, 112, 114, 120, 124, 128, 128, 131, 135, 135, 139, 143, 147, 147, 153, 158, 333, 334, 335, 338, 340, 340, 340, 345, 369, 372, 373, 374, 377, 378, 378, 383, 386, 387, 389, 391, 849, 850, 852, 853, 870, 877, 880, 882, 890, 893, 900, 903, 910, 915, 918, 936; ζ = 1/2: 16 (×2), 28 (×2), 58 (×2), 62 (×2), 64 (×2), 67 (×2), 74 (×2), 76 (×2), 78 (×2), 81 (×2), 88 (×2), 96 (×2), 98 (×2), 99 (×2), 105 (×2), 106 (×2), 108 (×2), 114 (×2), 131 (×2), 133 (×2), 138 (×2), 143 (×2), 146 (×2), 158 (×2), 332 (×2), 335 (×2), 340 (×2), 343 (×2), 369 (×2), 373 (×2), 377 (×2), 382 (×2), 386 (×2), 390 (×2), 851 (×2), 853 (×2), 874 (×2), 878 (×2), 898 (×2), 902 (×2), 914 (×2), 936 (×2).", "Along (0, 0, ζ), ζ = 0: as above; ζ = 1/4*: 25i, 22i, 18, 25, 31, 33, 39, 44, 45, 49, 52, 56, 56, 63, 66, 77, 80, 82, 82, 88, 90, 91, 93, 94, 94, 96, 97, 98, 98, 100, 102, 104, 106, 113 (×2), 118, 122, 125, 126, 128, 131, 134, 143, 144, 145, 153, 158, 159, 332, 334, 336, 337, 338, 341, 342, 346, 371, 373, 373, 375, 377, 378, 379, 382, 386, 386, 389, 391, 850, 850, 852, 854, 871, 880 (×2), 882, 882, 883, 896, 900, 908, 917, 922, 930; ζ = 1/3*: 25i, 23i, 23, 30, 35, 39, 44, 45, 47, 50, 51, 55, 55, 61, 63, 72, 80, 83, 84, 89, 91, 91, 91, 93, 94, 96, 97, 97, 99, 100, 101, 105, 105, 111, 114, 117, 122, 125, 127, 129, 133, 135, 143, 144, 149, 153, 157, 161, 333, 334, 336, 337, 339, 341, 342, 345, 371, 372, 373, 375, 377, 378, 379, 382, 386, 386, 389, 391, 850, 850, 852, 853, 872, 880 (×3), 882, 883, 902, 904, 908, 918, 921, 929; ζ = 1/2: 25i (×2), 31 (×2), 41 (×2), 50 (×2), 51 (×2), 54 (×2), 55 (×2), 63 (×2), 83 (×2), 87 (×2), 89 (×2), 91 (×2), 95 (×2), 97 (×2), 100 (×2), 101 (×2), 107 (×2), 116 (×2), 124 (×2), 128 (×2), 136 (×2), 143 (×2), 154 (×2), 160 (×2), 333 (×2), 336 (×2), 340 (×2), 344 (×2), 372 (×2), 374 (×2), 378 (×2), 380 (×2), 386 (×2), 389 (×2), 850 (×2), 852 (×2), 876 (×2), 880 (×2), 882 (×2), 904 (×2), 918 (×2), 921 (×2)."], "on_the_method": {"caveats": ["Stability: there are imaginary modes at 4 of the 8 wavevectors that were calculated.", "The following don't count as values, since they need every mode to be real. With every imaginary mode, which is 0.7% of all, taken as a real one of the same size, the sums over the zone give a mean frequency of 309 cm⁻¹, a zero-point energy of 57.4 meV per atom, and at 298 K an entropy of 30.9 and a heat capacity of 19.8 J/(K·mol of atoms)."]}}, "run_times": {"this_calculation": ["The learned potential PET-OMat, relaxation, and finite-displacement phonons in a supercell (224 atoms, 168 displacements): 88 s on 4 vCPUs (AMD EPYC).", "phonopy, phonon spectrum and thermal properties from given force constants (28 atoms): 2 s on 4 vCPUs (AMD EPYC).", "phonopy, phonon dispersion from given force constants (28 atoms): 2 s on 4 vCPUs (AMD EPYC).", "Together these used 6.1 vCPU-minutes."]}}